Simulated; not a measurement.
{"formula": "YRhSb", "space_group": "P-62m", "property": "Mössbauer parameters", "of": {"nucleus": "121Sb"}, "method": {"name": "r²SCAN", "program": "dft", "known_error": "In our tests its isomer shifts missed 16 measured ones by 0.5 mm/s on average, and its quadrupole couplings missed 83 measured ones of various elements, three of them Sb's, by 10% in the median."}, "notes": ["The parameters are for atoms at rest. Velocities are for the γ ray of 37.13 keV. The coupling is eQVzz, for the ground level's tabulated quadrupole moment Q of −543 mb (Stone, IAEA, INDC(NDS)-0833, 2021).", "The isomer shift is against InSb, from the density at the nucleus by a straight line that is fitted to the measured shifts of 16 sites. In our tests that line put InSb itself at +0.47 mm/s, and not at zero. How well it ranks similar crystals hasn't been tested.", "Spin–orbit coupling is left out, which can move the gradients at and beside Sb. In our tests it moved some heavy elements' by next to nothing, and Bi's in Bi₂Se₃ by over half.", "Where the asymmetry is near 1, the signs and Vzz's axis say little."], "caution": "The crystal's structure or ground state is in some doubt; see the notes after the results.", "values": {"sites": {"Sb": {"isomer_shift_mm_per_s": 1.61, "quadrupole_coupling_mm_per_s": -4.45, "Vzz_1e21_V_per_m2": 10.2, "asymmetry": 0.88, "Vzz_axis": "at right angles to c"}}}, "structure": {"cell": {"a": 7.438, "c": 3.95}, "sites": [["Y", "3f", 0.3982, 0, 0], ["Rh", "1a", 0, 0, 0], ["Rh", "2d", "1/3", "2/3", 0.5], ["Sb", "3g", 0.7337, 0, 0.5]], "relaxed_in": "r²SCAN", "starting_structure": "a calculated one from the Open Quantum Materials Database"}, "ground_state": {"method": "r²SCAN", "program": "dft", "energy_above_hull_meV_per_atom": 50, "magnetic_order": "none"}, "notes_on_the_results": {"notes": ["By Löwdin's projections, Sb's valence shell holds 1.50 s and 3.58 p electrons, of which the p orbital along the axis of Vzz holds 1.12 electrons, and the two across it 1.23 each on average. These counts move charge from anions to cations, so they compare only between sites with like neighbours, and to about 0.03 electron. In our tests an imbalance of under 0.2 electron followed the gradient poorly. In a few test crystals an s electron was worth about −19 mm/s of shift, and a p electron +1.", "The remaining notes are on the crystal's structure and ground state.", "The crystal lies 50 meV per atom above another structure of this formula, one built by analogy with a form of TbRhSb, in space group Pnma."]}, "run_times": {"this_property": ["r²SCAN single point with electric field gradients (9 atoms, 2,541 k-points): 19 s on 16 vCPUs (AMD EPYC).", "r²SCAN single point with electric field gradients (9 atoms, 1,296 k-points): 43 s on 4 vCPUs (AMD EPYC).", "r²SCAN single point (9 atoms, 637 k-points): 31 s on 4 vCPUs (AMD EPYC).", "Together these used 10 vCPU-minutes."]}}